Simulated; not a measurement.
{"formula": "Ta5Nb5Mo2", "space_group": "C2/m", "property": "plasma frequency and Fermi velocity", "method": {"name": "r²SCAN", "program": "The DFT code and BoltzTraP2 26.3.1", "known_error": "In our tests on 28 metals, its plasma frequencies missed the measured ones by 13% in the median and were mostly too high, most of all in the magnets Fe and FeSn, at 1.7 and 2.6 times the measured."}, "notes": ["The sums over the Fermi surface are at 300 K, without spin–orbit coupling. The plasma frequency is Drude's, unscreened. All electrons are taken to have one mean free path λ, which isn't calculated. Correlations that make electrons heavier are left out."], "caution": "Some of these results are doubtful; see the notes after them.", "structure": {"cell": {"a": 13.818, "b": 4.648, "c": 7.974, "beta": 124.62}, "sites": [["Ta", "2a", 0, 0, 0], ["Ta", "4i", 0.0847, 0, 0.7444], ["Ta", "4i", 0.2502, 0, 0.2546], ["Nb", "2d", 0, 0.5, 0.5], ["Nb", "4i", 0.3382, 0, 0.0031], ["Nb", "4i", 0.4112, 0, 0.7396], ["Mo", "4i", 0.1665, 0, 0.4991]], "relaxed_in": "r²SCAN", "starting_structure": "a calculated one from the Alexandria database"}, "values": {"plasma_frequency_eV": 5.98, "rms_fermi_velocity_1e5_m_per_s": 4.58, "resistivity_times_mean_free_path_1e-16_ohm_m2": 6.94, "lowest_plasma_frequency_eV": 5.91, "highest_plasma_frequency_eV": 6.09, "resistivity_times_mean_free_path_along_best_axis_1e-16_ohm_m2": 6.73, "resistivity_times_mean_free_path_along_worst_axis_1e-16_ohm_m2": 7.14}, "ground_state": {"method": "r²SCAN", "program": "dft", "energy_above_hull_meV_per_atom": 31, "magnetic_order": "none"}, "notes_on_the_results": {"notes": ["The plasma frequency is 6.09 eV at 23° from [101], 5.95 along b and 5.91 at 12° from [10−1], with a root mean square of 5.98. On their own k-mesh, these sums have 1.15 states per eV and atom at the Fermi level.", "The resistivity times λ is 6.73 × 10⁻¹⁶ Ω m² along b, 6.95 at 3° from a and 7.14 at 3° from the normal to the ab plane, with a harmonic mean of 6.94.", "These figures aren't quite converged: between the two densest k-meshes that were used, the lowest, the middle and the highest plasma frequency differ by 0.18, 0.23 and 0.18 eV, and their root mean square by 3%.", "A check of the slopes at some points suggests that the interpolation makes the plasma frequency about 5% too low."]}, "run_times": {"this_property": ["r²SCAN single point with band energies, 30 runs (12 atoms, 240 k-points): from 13 s (bands at 94 k-points) to 73 s (bands at 1,100 k-points) on 16 vCPUs, summing to 20 min.", "BoltzTraP2, band interpolation and Boltzmann transport, 4 runs (12 atoms): from 7 s (11 bands, 94 irreducible k-points) to 35 s (12 bands, 2,046 irreducible k-points) on 4 vCPUs (AMD EPYC), summing to 65 s.", "BoltzTraP2, band interpolation and Boltzmann transport, 2 runs (12 atoms, 12 bands): 2.1 min (5,762 irreducible k-points) and 18 min (16,501 irreducible k-points) on 32 vCPUs (AMD EPYC).", "Together these used 16 vCPU-hours."]}}